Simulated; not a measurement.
{"formula": "TiAs", "space_group": "P6_3/mmc", "property": "Bader charges", "method": {"name": "r²SCAN, with Bader's analysis of the density", "program": "our DFT code", "known_error": "In our tests on over 100 crystals, our DFT code's and VASP's mean charges of an element differed by 0.01 e in the median, and by about 0.3 e at most, in perchlorates, where our DFT code's match a calculation with all the electrons."}, "notes": ["Sites are numbered by element in the order of the structure's list, and are given only where an element's atoms differ by 0.05 e or more.", "A Bader charge is not an oxidation state: in a salt it's usually smaller, and in an alloy it also counts how the atoms share the space.", "Our own script averages the atoms' charges, and gives any maximum of the density on a bond between two like atoms of a non-metal or metalloid to those atoms.", "Electrons between the atoms, as in an electride, count as an atom's unless the density has a maximum there."], "structure": {"cell": {"a": 3.642, "c": 12.029}, "sites": [["Ti", "4f", "1/3", "2/3", 0.6175], ["As", "2a", 0, 0, 0], ["As", "2c", "1/3", "2/3", 0.25]], "relaxed_in": "r²SCAN", "starting_structure": "a calculated one from the Materials Project"}, "values": {"mean_charges_e": {"Ti": 1.45, "As": -1.45}, "charges_of_unlike_sites_e": {"As1": -1.55, "As2": -1.36}, "mean_basin_volumes_Å3": {"Ti": 10.3, "As": 24.2}}, "ground_state": {"method": "r²SCAN", "program": "our DFT code", "energy_above_hull_meV_per_atom": 0, "magnetic_order": "none"}, "run_times": {"this_property": ["Our DFT code, r²SCAN single point with Bader charges (8 atoms, 784 k-points): 9 s on 4 vCPUs (AMD EPYC)."]}}